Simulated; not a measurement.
{"series": "O between two crystals of Al-terminated CuAl2(110)", "what_changes": "its amount", "about": "These values are gathered from the members' own records, and the series may have further members that aren't given here. A pair of members is compared in the methods that have both. The methods disagree on it if two put it in opposite orders, each by more than any stated margin, and it's otherwise too close to tell if one is within that margin. Signs are counted likewise. A percentage is null where the mean size is within the margin. Agreement between methods doesn't show that they're right.", "quantities": [{"quantity": "the specific resistance at 300 K, in fΩ m²", "methods_and_checks": ["Landauer transmission at zero bias between perfect leads, by plane-wave DFT, with every method on one structure. The value is 1/G − (1/G₁ + 1/G₂)/2, where G₁ and G₂ are the ballistic conductances of the two leads alone. A join with foreign atoms is in the lowest form that was found with the conductors' faces free to rearrange, and not as a process would leave it. Leads of one conductor are aligned or twinned, so their clean join has no ordinary grain boundary and little or no resistance, whereas two conductors' has its own. Its values can differ twofold between nearly tied forms, or between repeats. This method missed its lab check. On sharp joins of 27 pairs of elemental metals, the main method differed from the resistances measured in cold, mostly sputtered multilayers by a factor of 1.8 on average, with 16 too high, and several off by over threefold. A magnet counted by a quarter of the sum of its two spins' resistances. Without the 4 pairs that mix most in those samples the mean factor was 1.6. Where two pairs' measurements differ by over 75%, it ordered them rightly 83% of the time. Through a layer of h-BN it was many orders of magnitude under the one measurement, whose transferred sheet may not have been in clean contact. We found no usable measurement for a conducting liner, a residue or a compound's join."], "members": [{"member": "about 3 O atoms per nm²", "note": "It has 3.3 per nm². From the bottom up, the repeat's layers of atoms around the O are 3 Al / 6 Cu / 3 Al / 6 Al + 2 O / 3 Al / 6 Cu / 3 Al, with 0.8, 0.7, 1.5, 1.5, 0.7 and 0.8 Å between their mean heights. The plane there that the fewest bonds between the leads' atoms cross has 89% as many as in the lower crystal, counting a bond as fading from 2.63 to 2.94 Å.", "r²SCAN": 0.488, "PBEsol": 0.454, "LAK": 0.505}, {"member": "about 7.5 O atoms per nm²", "note": "It has 8.2 per nm². From the bottom up, the repeat's layers of atoms around the O are 3 Al / 6 Cu / 3 Al / 6 Al + 5 O / 3 Al / 6 Cu / 3 Al, with 0.9, 0.7, 1.5, 1.5, 0.7 and 0.9 Å between their mean heights. The plane there that the fewest bonds between the leads' atoms cross has 81% as many as in the lower crystal, counting a bond as fading from 2.63 to 2.94 Å.", "r²SCAN": 1.07, "PBEsol": 1.01, "LAK": 1.1}, {"member": "about 15 O atoms per nm²", "note": "It has 14.7 per nm². From the bottom up, the repeat's layers of atoms around the O are 3 Al / 7 Cu + 2 Al / 4 Al / 9 O + 5 Al (over 1.2 Å) / 6 Cu + 3 Al / 3 Al, with 0.9, 2.2, 1.2, 2.7 and 1.0 Å between their mean heights. One plane there is crossed by no bond of under 2.94 Å between the leads' atoms. In r²SCAN, PBEsol and LAK: a crystal's potential in the slab strays from its bulk's by over 0.15 eV somewhere, so the slab may be too short. Other forms, in r²SCAN: 18 (0.03 J/m² higher) and 16.3 (0.03 J/m² higher).", "r²SCAN": 16.8, "PBEsol": 12.4, "LAK": 18.8}, {"member": "about 28 O atoms per nm²", "note": "It has 27.8 per nm². From the bottom up, the repeat's layers of atoms around the O are 9 Cu + 3 Al (over 1.0 Å) / 8 O + 6 Al (over 1.3 Å) / 9 Al + 9 O (over 2.3 Å) / 1 Al / 6 Cu + 2 Al / 3 Al, with 2.8, 2.9, 2.4, 0.7 and 0.9 Å between their mean heights. One plane there is crossed by no bond of under 2.94 Å between the leads' atoms. In r²SCAN, PBEsol and LAK: a crystal's potential in the slab strays from its bulk's by over 0.15 eV somewhere, so the slab may be too short. In r²SCAN, PBEsol and LAK: under 1% of the channels pass, so this is tunnelling, for which the method gives only trends and orders of magnitude. Other forms, in r²SCAN: 360 (0.01 J/m² higher) and 352 (0.03 J/m² higher).", "r²SCAN": 365.0, "PBEsol": 208.0, "LAK": 434.0}], "agreement": {"margin": 0.02, "all methods": {"on_each_member's_sign": {"agree": 4, "disagree": 0}, "on_each_pair's_order": {"agree": 6, "disagree": 0}}, "PBEsol against r²SCAN": {"on_each_member's_sign": {"agree": 4, "disagree": 0}, "on_each_pair's_order": {"agree": 6, "disagree": 0}, "mean_difference": -40.4, "mean_absolute_difference_as_percent_of_the_mean_size": 42.1, "mean_absolute_difference_in_changes_between_members_as_percent_of_their_mean_size": 42.8}, "LAK against r²SCAN": {"on_each_member's_sign": {"agree": 4, "disagree": 0}, "on_each_pair's_order": {"agree": 6, "disagree": 0}, "mean_difference": 17.8, "mean_absolute_difference_as_percent_of_the_mean_size": 18.5, "mean_absolute_difference_in_changes_between_members_as_percent_of_their_mean_size": 18.8}}}, {"quantity": "the least work of separation that was found, with the foreign atoms free to take either face, in J/m²", "methods_and_checks": ["Plane-wave DFT, at 0 K, with the other methods as single points. A join with foreign atoms is in the lowest form that was found with the conductors' faces free to rearrange, and not as a process would leave it. Leads of one conductor are aligned or twinned, so their clean join has no ordinary grain boundary and little or no resistance, whereas two conductors' has its own. Its values can differ twofold between nearly tied forms, or between repeats. The work of separation is the least that was found for a cut at the join, with the foreign atoms free to take any place on either face, so a fast crack may need more. The leads' atoms only relax after each such move, though that can rebuild a face. None comes from or goes to the bulk on parting, so the faces keep any vacancies of the join. Works of adhesion missed our lab check, on 12 similar pairs, nearly all with Cu. Clean cells at 0 K differed from the measurements, most of which were made hot, by 99% of their size on average (10 too high)."], "members": [{"member": "about 3 O atoms per nm²", "note": "It has 3.3 per nm². From the bottom up, the repeat's layers of atoms around the O are 3 Al / 6 Cu / 3 Al / 6 Al + 2 O / 3 Al / 6 Cu / 3 Al, with 0.8, 0.7, 1.5, 1.5, 0.7 and 0.8 Å between their mean heights. The plane there that the fewest bonds between the leads' atoms cross has 89% as many as in the lower crystal, counting a bond as fading from 2.63 to 2.94 Å.", "r²SCAN": 2.2, "PBEsol": 2.42, "RPBE": 1.75}, {"member": "about 7.5 O atoms per nm²", "note": "It has 8.2 per nm². From the bottom up, the repeat's layers of atoms around the O are 3 Al / 6 Cu / 3 Al / 6 Al + 5 O / 3 Al / 6 Cu / 3 Al, with 0.9, 0.7, 1.5, 1.5, 0.7 and 0.9 Å between their mean heights. The plane there that the fewest bonds between the leads' atoms cross has 81% as many as in the lower crystal, counting a bond as fading from 2.63 to 2.94 Å. On parting, 3 Al of the leads moved by over 1 Å (up to 3.4), and the work includes whatever that rebuilding gains.", "r²SCAN": 1.66, "PBEsol": 1.98, "RPBE": 1.18}, {"member": "about 15 O atoms per nm²", "note": "It has 14.7 per nm². From the bottom up, the repeat's layers of atoms around the O are 3 Al / 7 Cu + 2 Al / 4 Al / 9 O + 5 Al (over 1.2 Å) / 6 Cu + 3 Al / 3 Al, with 0.9, 2.2, 1.2, 2.7 and 1.0 Å between their mean heights. One plane there is crossed by no bond of under 2.94 Å between the leads' atoms. On parting, 3 Al of the leads moved by over 1 Å (up to 2.0), and the work includes whatever that rebuilding gains.", "r²SCAN": 1.54, "PBEsol": 1.53, "RPBE": 0.99}, {"member": "about 28 O atoms per nm²", "note": "It has 27.8 per nm². From the bottom up, the repeat's layers of atoms around the O are 9 Cu + 3 Al (over 1.0 Å) / 8 O + 6 Al (over 1.3 Å) / 9 Al + 9 O (over 2.3 Å) / 1 Al / 6 Cu + 2 Al / 3 Al, with 2.8, 2.9, 2.4, 0.7 and 0.9 Å between their mean heights. One plane there is crossed by no bond of under 2.94 Å between the leads' atoms. On parting, 1 Al of the leads moved by over 1 Å (up to 1.5), and the work includes whatever that rebuilding gains.", "r²SCAN": 1.92, "PBEsol": 1.93, "RPBE": 1.38}], "agreement": {"margin": 0.05, "all methods": {"on_each_member's_sign": {"agree": 4, "disagree": 0}, "on_each_pair's_order": {"agree": 5, "disagree": 0, "too_close_to_tell": 1}}, "PBEsol against r²SCAN": {"on_each_member's_sign": {"agree": 4, "disagree": 0}, "on_each_pair's_order": {"agree": 5, "disagree": 0, "too_close_to_tell": 1}, "mean_difference": 0.135, "mean_absolute_difference_as_percent_of_the_mean_size": 7.7, "mean_absolute_difference_in_changes_between_members_as_percent_of_their_mean_size": 53.6}, "RPBE against r²SCAN": {"on_each_member's_sign": {"agree": 4, "disagree": 0}, "on_each_pair's_order": {"agree": 6, "disagree": 0}, "mean_difference": -0.505, "mean_absolute_difference_as_percent_of_the_mean_size": 27.6, "mean_absolute_difference_in_changes_between_members_as_percent_of_their_mean_size": 16.1}}}]}